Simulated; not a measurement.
{"formula": "AgAsO2", "space_group": "C2", "property": "large polarons", "method": {"name": "r²SCAN, by Fröhlich's model and Feynman's solution of it, from the band masses, the Born charges and the vibrations at Γ", "program": "dft", "known_error": "In our tests on six simple semiconductors and halides, the electrons' coupling lay within 20% of the value that follows from measurements in five (listed by Devreese, arXiv:cond-mat/0004497) and was half of it in CuCl (whose measured phonon we took from memory), and holes, edges of d or f bands and compounds of Pb, Bi or Po weren't tested."}, "notes": ["Spin–orbit coupling is left out. Where an edge is made of the levels of As, other than s levels, it can change that carrier's mass severalfold, and the other values change with the mass.", "Masses are in electron masses, at the polar phonons' energy from each band edge, and α is the Fröhlich coupling. The model leaves out short-range forces, which can trap a carrier whatever its α.", "Here k is in the reciprocal vectors of the cell that is given.", "The remaining notes are on the crystal's structure and ground state.", "r²SCAN puts Cu's and Ag's filled d levels too high, so such a compound's gap is typically 0.8 to 1.5 eV too narrow, and can close."], "structure": {"cell": {"a": 9.373, "b": 4.515, "c": 6.743, "beta": 110.75}, "sites": [["Ag", "4c", 0.1142, 0, 0.3272], ["As", "4c", 0.1657, 0.9406, 0.8324], ["O", "4c", 0.2131, 0.5579, 0.9033], ["O", "4c", 0.2255, 0.4964, 0.3197]], "relaxed_in": "r²SCAN", "starting_structure": "a calculated one from the Materials Project"}, "values": {"electron_frohlich_coupling": 3.06, "electron_polaron_binding_meV": 133, "electron_polaron_mass_m_e": 2.9, "hole_frohlich_coupling": 4.04, "hole_polaron_binding_meV": 184, "hole_polaron_mass_m_e": null, "mean_longitudinal_polar_phonon_meV": 42}, "ground_state": {"method": "r²SCAN", "program": "dft", "energy_above_hull_meV_per_atom": 53, "magnetic_order": "none"}, "notes_on_the_results": {"notes": ["ε∞ is 4.05 and ε₀ is 8.48, and 1/ε∞ − 1/ε₀, as a mean over directions, is 0.127. The longitudinal polar modes that screen most lie between 10 and 98 meV. One mean stands for them only roughly.", "Electrons, at a point near k = (0.58, 0, 0.2): the conductivity mass is 1.5, and α uses ⟨√m⟩² = 1.5. Summed over the polar modes, α is 3.06, and with a mean phonon of 42 meV the length √(ħ/2mω) is 7.8 Å. The polaron is bound by 133 meV, and its mass is 2.9.", "Holes, at the zone-boundary point k = (1, 0, −0.5): the conductivity mass is 2.0, and α uses ⟨√m⟩² = 2.8. Summed over the polar modes, α is 4.04, and with a mean phonon of 43 meV the length √(ħ/2mω) is 5.7 Å. The polaron is bound by 184 meV, and its mass is 6.4. With the band's anisotropy, the coupling adds to the polaron's mass, to first order, as α = 4.85 would in a round band. By direction and band, the masses run from about 1.5 to 11 or more, so one mass stands for them only roughly. So heavy a carrier, with so short a length, may really be a small polaron, which this model doesn't describe. The band is no ellipsoid, and by a rough estimate its warping could change the polaron's mass by over a fifth. So the polaron's mass counts as no value.", "Each band within 0.12 eV of an edge is calculated out to 0.4 Å⁻¹ from it, and interpolated smoothly between the calculated directions. The conductivity mass is from the carriers' mean squared speed in those bands, by Boltzmann's weights. Their kT is set to two fifths of the phonons' energy, so that a parabolic band's current would be carried at that energy.", "For the coupling and the range of masses, a band is taken as a parabola in each direction, which understates α and the polaron's mass where it flattens further out. Where it doesn't reach the phonons' energy, the parabola is fitted where it comes nearest to that, and is rough. In the coupling, a split-off band counts by its Boltzmann factor at 300 K, or is left out if it's over 0.04 eV away and flat in some direction. A polaron's mass is the conductivity mass times the factor that Feynman's whole solution gives for the ellipsoid that best fits its band."]}, "run_times": {"this_property": ["r²SCAN DFPT Γ-point phonons, permittivity and Born charges with their ground state (8 atoms, 120 k-points, further k-points of its own for the field's response): 57 s on 4 vCPUs (Intel Xeon 6975P-C).", "r²SCAN single point with band energies, 3 runs (8 atoms, 72 k-points): from 10 s (bands at 1 k-point) to 80 s (bands at 197 k-points) on 4 vCPUs (Intel Xeon), summing to 2.4 min.", "Together these used 13 vCPU-minutes."]}}